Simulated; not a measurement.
{"series": "Crystals in Pnma with 4 Rh and 4 X in the primitive cell: Hall coefficients", "what_changes": "the element X, and at times its site or the structure's type", "about": "These values are gathered from the members' own records, and the series may have further members that aren't given here. A pair of members is compared in the methods that have both. The methods disagree on it if two put it in opposite orders, each by more than any stated margin, and it's otherwise too close to tell if one is within that margin. Signs are counted likewise. A percentage is null where the mean size is within the margin. Agreement between methods doesn't show that they're right.", "quantities": [{"quantity": "the mean weak-field Hall coefficient at 295 K, for equal mean free paths, in 1e-10 m³/C", "methods_and_checks": ["Plane-wave PAW DFT, on perfect crystals at zero pressure, some of which may really be disordered, or stable only at another pressure or temperature. The main method is r²SCAN. Every method takes the main one's 0 K lattice. The transport is semiclassical, and the scattering isn't calculated: all states are assumed to have equal paths. The mean is a third of the Hall tensor's trace, and is negative for electrons. Our Hall coefficients missed their lab check, which was fixed beforehand for equal paths. In 15 nonmagnetic compounds at room temperature, two of them silicides and none an aluminide, the main method's differed from the measured ones by a median 59%, with one sign wrong, and 5 of 14 elements' signs were wrong too. For equal times the compounds' differed by 57%, with no sign wrong. With the phonons' own scattering they differed by 39%, with no sign wrong, in the 14 that gave a value. Most of the measurements are of films or were read off figures, and three doubtful ones were left out. Other studies of three of our worst misses, which we looked for only afterwards, differ from those used by up to tenfold and lie nearer to ours, so these figures may overstate our errors up to twofold."], "members": [{"member": "RhSi (Pnma)", "note": "The mean Hall coefficient's sign depends on the scattering: r²SCAN's for equal paths is the opposite of that for equal times and the phonons' own scattering in r²SCAN, and so may be wrong. In r²SCAN its bands' parts of the mean Hall coefficient for equal paths nearly cancel, so unequal scattering could change even its sign. In r²SCAN its ρλ differs 6.9-fold between directions, so a polycrystal's Hall coefficient can lie far from this mean. In r²SCAN and PBEsol the Hall tensor's terms change sharply with energy, which our row of energies may not resolve, so at 295 K it may be 10% off or more.", "r²SCAN": -0.758, "PBEsol": -1.07, "LAK": -0.716, "HSE06": -1.02, "r²SCAN with spin–orbit coupling": 0.107}, {"member": "RhGe (Pnma)", "note": "For a field along at least one axis, the Hall coefficient's sign depends on the scattering. In r²SCAN its ρλ differs 4.2-fold between directions, so a polycrystal's Hall coefficient can lie far from this mean.", "r²SCAN": 2.38, "PBEsol": 2.45, "LAK": 2.6, "HSE06": 2.56, "r²SCAN with spin–orbit coupling": 2.33}, {"member": "RhAs (Pnma)", "note": "The mean Hall coefficient's sign depends on the scattering: r²SCAN's for equal paths is the opposite of that for equal times, and so may be wrong. In r²SCAN its bands' parts of the mean Hall coefficient for equal paths nearly cancel, so unequal scattering could change even its sign.", "r²SCAN": -2.3, "PBEsol": -2.71, "LAK": -1.5, "HSE06": -1.39, "r²SCAN with spin–orbit coupling": -1.67}, {"member": "RhSb (Pnma)", "note": "The mean Hall coefficient's sign depends on the scattering: r²SCAN's for equal paths is the opposite of that for equal times, and so may be wrong. In r²SCAN its bands' parts of the mean Hall coefficient for equal paths nearly cancel, so unequal scattering could change even its sign.", "r²SCAN": -1.06, "PBEsol": -1.12, "LAK": -1.02, "HSE06": -1.14, "r²SCAN with spin–orbit coupling": -0.662}], "agreement": {"margin": 0.05, "all methods": {"on_each_member's_sign": {"agree": 3, "disagree": 1}, "on_each_pair's_order": {"agree": 5, "disagree": 0, "too_close_to_tell": 1}}, "PBEsol against r²SCAN": {"on_each_member's_sign": {"agree": 4, "disagree": 0}, "on_each_pair's_order": {"agree": 5, "disagree": 0, "too_close_to_tell": 1}, "mean_difference": -0.178, "mean_absolute_difference_as_percent_of_the_mean_size": 13.1, "mean_absolute_difference_in_changes_between_members_as_percent_of_their_mean_size": 11.8}, "LAK against r²SCAN": {"on_each_member's_sign": {"agree": 4, "disagree": 0}, "on_each_pair's_order": {"agree": 6, "disagree": 0}, "mean_difference": 0.276, "mean_absolute_difference_as_percent_of_the_mean_size": 17.0, "mean_absolute_difference_in_changes_between_members_as_percent_of_their_mean_size": 17.1}, "HSE06 against r²SCAN": {"on_each_member's_sign": {"agree": 4, "disagree": 0}, "on_each_pair's_order": {"agree": 6, "disagree": 0}, "mean_difference": 0.187, "mean_absolute_difference_as_percent_of_the_mean_size": 22.0, "mean_absolute_difference_in_changes_between_members_as_percent_of_their_mean_size": 26.3}, "r²SCAN with spin–orbit coupling against r²SCAN": {"on_each_member's_sign": {"agree": 3, "disagree": 1}, "on_each_pair's_order": {"agree": 6, "disagree": 0}, "mean_difference": 0.461, "mean_absolute_difference_as_percent_of_the_mean_size": 29.9, "mean_absolute_difference_in_changes_between_members_as_percent_of_their_mean_size": 20.8}}}, {"quantity": "the mean weak-field Hall coefficient at 295 K, for equal relaxation times, in 1e-10 m³/C", "methods_and_checks": ["Plane-wave PAW DFT, on perfect crystals at zero pressure, some of which may really be disordered, or stable only at another pressure or temperature. The main method is r²SCAN. Every method takes the main one's 0 K lattice. The transport is semiclassical, and the scattering isn't calculated: all states are assumed to have equal times. The mean is a third of the Hall tensor's trace, and is negative for electrons. Our Hall coefficients missed their lab check, which was fixed beforehand for equal paths. In 15 nonmagnetic compounds at room temperature, two of them silicides and none an aluminide, the main method's differed from the measured ones by a median 59%, with one sign wrong, and 5 of 14 elements' signs were wrong too. For equal times the compounds' differed by 57%, with no sign wrong. With the phonons' own scattering they differed by 39%, with no sign wrong, in the 14 that gave a value. Most of the measurements are of films or were read off figures, and three doubtful ones were left out. Other studies of three of our worst misses, which we looked for only afterwards, differ from those used by up to tenfold and lie nearer to ours, so these figures may overstate our errors up to twofold."], "members": [{"member": "RhSi (Pnma)", "note": "The mean Hall coefficient's sign depends on the scattering: r²SCAN's for equal paths is the opposite of that for equal times and the phonons' own scattering in r²SCAN, and so may be wrong. In r²SCAN its bands' parts of the mean Hall coefficient for equal paths nearly cancel, so unequal scattering could change even its sign. In r²SCAN its ρλ differs 6.9-fold between directions, so a polycrystal's Hall coefficient can lie far from this mean. In r²SCAN and PBEsol the Hall tensor's terms change sharply with energy, which our row of energies may not resolve, so at 295 K it may be 10% off or more.", "r²SCAN": 2.35, "PBEsol": 1.75, "LAK": 2.38, "HSE06": 1.63, "r²SCAN with spin–orbit coupling": 3.4}, {"member": "RhGe (Pnma)", "note": "For a field along at least one axis, the Hall coefficient's sign depends on the scattering. In r²SCAN its ρλ differs 4.2-fold between directions, so a polycrystal's Hall coefficient can lie far from this mean.", "r²SCAN": 1.73, "PBEsol": 1.92, "LAK": 1.79, "HSE06": 1.68, "r²SCAN with spin–orbit coupling": 1.66}, {"member": "RhAs (Pnma)", "note": "The mean Hall coefficient's sign depends on the scattering: r²SCAN's for equal paths is the opposite of that for equal times, and so may be wrong. In r²SCAN its bands' parts of the mean Hall coefficient for equal paths nearly cancel, so unequal scattering could change even its sign.", "r²SCAN": 3.09, "PBEsol": 2.45, "LAK": 3.88, "HSE06": 4.36, "r²SCAN with spin–orbit coupling": 4.01}, {"member": "RhSb (Pnma)", "note": "The mean Hall coefficient's sign depends on the scattering: r²SCAN's for equal paths is the opposite of that for equal times, and so may be wrong. In r²SCAN its bands' parts of the mean Hall coefficient for equal paths nearly cancel, so unequal scattering could change even its sign.", "r²SCAN": 2.03, "PBEsol": 2.33, "LAK": 1.73, "HSE06": 1.51, "r²SCAN with spin–orbit coupling": 2.37}], "agreement": {"margin": 0.05, "all methods": {"on_each_member's_sign": {"agree": 4, "disagree": 0}, "on_each_pair's_order": {"agree": 3, "disagree": 3}}, "PBEsol against r²SCAN": {"on_each_member's_sign": {"agree": 4, "disagree": 0}, "on_each_pair's_order": {"agree": 4, "disagree": 2}, "mean_difference": -0.187, "mean_absolute_difference_as_percent_of_the_mean_size": 18.8, "mean_absolute_difference_in_changes_between_members_as_percent_of_their_mean_size": 82.0}, "LAK against r²SCAN": {"on_each_member's_sign": {"agree": 4, "disagree": 0}, "on_each_pair's_order": {"agree": 5, "disagree": 1}, "mean_difference": 0.145, "mean_absolute_difference_as_percent_of_the_mean_size": 12.8, "mean_absolute_difference_in_changes_between_members_as_percent_of_their_mean_size": 75.0}, "HSE06 against r²SCAN": {"on_each_member's_sign": {"agree": 4, "disagree": 0}, "on_each_pair's_order": {"agree": 4, "disagree": 1, "too_close_to_tell": 1}, "mean_difference": -0.005, "mean_absolute_difference_as_percent_of_the_mean_size": 27.8, "mean_absolute_difference_in_changes_between_members_as_percent_of_their_mean_size": 146.4}, "r²SCAN with spin–orbit coupling against r²SCAN": {"on_each_member's_sign": {"agree": 4, "disagree": 0}, "on_each_pair's_order": {"agree": 6, "disagree": 0}, "mean_difference": 0.56, "mean_absolute_difference_as_percent_of_the_mean_size": 25.9, "mean_absolute_difference_in_changes_between_members_as_percent_of_their_mean_size": 89.5}}}, {"quantity": "the mean weak-field Hall coefficient at 295 K, for the phonons' own scattering, in 1e-10 m³/C", "methods_and_checks": ["Plane-wave PAW DFT, on perfect crystals at zero pressure, some of which may really be disordered, or stable only at another pressure or temperature. The main method is r²SCAN. The linearised Boltzmann equation was solved at 295 K, at each functional's own 0 K lattice and without spin–orbit coupling, with harmonic phonons and their couplings from density-functional perturbation theory. It leaves out thermal expansion, anharmonicity, defects and all other scattering. The mean is a third of the Hall tensor's trace, and is negative for electrons. Our Hall coefficients missed their lab check, which was fixed beforehand for equal paths. In 15 nonmagnetic compounds at room temperature, two of them silicides and none an aluminide, the main method's differed from the measured ones by a median 59%, with one sign wrong, and 5 of 14 elements' signs were wrong too. For equal times the compounds' differed by 57%, with no sign wrong. With the phonons' own scattering they differed by 39%, with no sign wrong, in the 14 that gave a value. Most of the measurements are of films or were read off figures, and three doubtful ones were left out. Other studies of three of our worst misses, which we looked for only afterwards, differ from those used by up to tenfold and lie nearer to ours, so these figures may overstate our errors up to twofold."], "members": [{"member": "RhSi (Pnma)", "note": "In r²SCAN its ρλ differs 6.9-fold between directions, so a polycrystal's Hall coefficient can lie far from this mean.", "r²SCAN": 3.73}, {"member": "RhGe (Pnma)", "note": "In r²SCAN its ρλ differs 4.2-fold between directions, so a polycrystal's Hall coefficient can lie far from this mean.", "r²SCAN": 3.85}]}, {"quantity": "the transverse magnetoresistance at 295 K, in 10 T and for a path of 10 nm, in %", "methods_and_checks": ["Plane-wave PAW DFT, on perfect crystals at zero pressure, some of which may really be disordered, or stable only at another pressure or temperature. The main method is r²SCAN. Every method takes the main one's 0 K lattice. The transport is semiclassical, and the scattering isn't calculated: all states are assumed to have equal paths. It's a mean over three axes at right angles, and has no lab check."], "members": [{"member": "RhSi (Pnma)", "r²SCAN": 2.6, "PBEsol": 2.6, "LAK": 2.7, "HSE06": 2.9, "r²SCAN with spin–orbit coupling": 3.1}, {"member": "RhGe (Pnma)", "r²SCAN": 1.2, "PBEsol": 1.2, "LAK": 1.2, "HSE06": 1.4, "r²SCAN with spin–orbit coupling": 1.8}, {"member": "RhAs (Pnma)", "r²SCAN": 1.7, "PBEsol": 1.7, "LAK": 1.6, "HSE06": 1.6, "r²SCAN with spin–orbit coupling": 2.1}, {"member": "RhSb (Pnma)", "r²SCAN": 1.3, "PBEsol": 1.3, "LAK": 1.4, "HSE06": 1.4, "r²SCAN with spin–orbit coupling": 1.9}], "agreement": {"margin": 0.01, "all methods": {"on_each_member's_sign": {"agree": 4, "disagree": 0}, "on_each_pair's_order": {"agree": 5, "disagree": 0, "too_close_to_tell": 1}}, "PBEsol against r²SCAN": {"on_each_member's_sign": {"agree": 4, "disagree": 0}, "on_each_pair's_order": {"agree": 6, "disagree": 0}, "mean_difference": 0.0, "mean_absolute_difference_as_percent_of_the_mean_size": 0.0, "mean_absolute_difference_in_changes_between_members_as_percent_of_their_mean_size": 0.0}, "LAK against r²SCAN": {"on_each_member's_sign": {"agree": 4, "disagree": 0}, "on_each_pair's_order": {"agree": 6, "disagree": 0}, "mean_difference": 0.025, "mean_absolute_difference_as_percent_of_the_mean_size": 4.4, "mean_absolute_difference_in_changes_between_members_as_percent_of_their_mean_size": 15.2}, "HSE06 against r²SCAN": {"on_each_member's_sign": {"agree": 4, "disagree": 0}, "on_each_pair's_order": {"agree": 5, "disagree": 0, "too_close_to_tell": 1}, "mean_difference": 0.125, "mean_absolute_difference_as_percent_of_the_mean_size": 10.3, "mean_absolute_difference_in_changes_between_members_as_percent_of_their_mean_size": 28.3}, "r²SCAN with spin–orbit coupling against r²SCAN": {"on_each_member's_sign": {"agree": 4, "disagree": 0}, "on_each_pair's_order": {"agree": 6, "disagree": 0}, "mean_difference": 0.525, "mean_absolute_difference_as_percent_of_the_mean_size": 30.9, "mean_absolute_difference_in_changes_between_members_as_percent_of_their_mean_size": 15.2}}}]}